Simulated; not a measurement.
{"material": "amorphous SiO₂/largely crystalline HfO₂ with an oxide layer of 75% Na and 25% Mo", "family": "dipole layers between amorphous silica and largely crystalline hafnia", "design": {"dopant": "Na", "codopant": "Mo", "share": 25}, "added_cations_1e14_per_cm2": {"Mo": 1.81, "Na": 5.44}, "method": "Learned potentials made this structure. NEP89 quenched the two films, and PET-MAD relaxed them, and then, with every mass set to 25 u, melted the middle of the stack at 5000 K, held it at 3200 K for 4.5 ps, cooled it to 1400 K in 9 ps and then to 100 K, and relaxed it. r²SCAN at 500 eV (PAW, Γ point, dipole correction) then relaxed it for up to 12 steps, towards 0.12 eV/Å. Atoms tagged 0 stayed where the potentials put them, and those tagged 2 moved as one body. The undoped stacks' and crystalline oxides' values were calculated beforehand in the DFT code, with the same PAW files. A threshold shift is the vacuum step of a blank, which is the same stack with a layer of HfO₂, less this stack's.", "check_against_measurements": "This method missed its check: for six elements, differences between mean shifts were 0.32 V off, where 0.25 was allowed and predicting no change gives 0.44. That supports a large change's direction, and not its size. The other quantities are unchecked. No measured shift was compared for Mo. No measured shift was compared for Na.", "limits": "There is no silicon channel, gate metal or fixed charge, and the layer was put at the interface by hand. The potentials have no explicit long-range electrostatics. PET-MAD's energies favour large dipoles more than r²SCAN's do, so it probably exaggerates differences between layers. The slab's free faces can set its gap. The melt's height is fixed by an assumed volume for each oxide, which the added thickness mostly repeats.", "note": "This is one small glass. Its step scatters from glass to glass by 0.6 to 1.2 V, depending on the layer, so only the mean of many is a prediction. A state's shares are as the DFT code divides it among the atoms, and another division would give other shares.", "zero_of_the_shifts": "The blank only adds HfO₂ to HfO₂, which should shift nothing, yet its vacuum step lies 0.26 ± 0.05 V from that of the stack with no layer, for an unknown cause. So the zero of these shifts is unsure by about that much, and those from the blank were mostly more negative than the measured ones.", "threshold_shift_of_all_cells_V": {"mean": -1.388, "standard_error": 0.07, "cells": 127, "mean_from_the_stack_with_no_layer": -1.122}, "r2SCAN": {"vacuum_step_hafnia_less_silica_eV": 1.191, "slab_gap_eV": 2.386, "highest_filled_state_shares": {"O": 0.94, "Si": 0.0, "Hf": 0.05, "Na": 0.01, "Mo": 0.0}, "lowest_empty_state_shares": {"O": 0.41, "Si": 0.01, "Hf": 0.01, "Na": 0.01, "Mo": 0.57}, "threshold_shift_V": -2.836, "largest_force_left_eV_per_angstrom": 0.079, "dopants": {"Mo": {"effective_coordination_number": 3.91, "oxygen_bond_angstrom": 1.78, "share_of_its_oxygens_on_Si": 0.12, "share_of_its_oxygens_on_Hf": 0.38}, "Na": {"effective_coordination_number": 4.03, "oxygen_bond_angstrom": 2.319, "share_of_its_oxygens_on_Si": 0.58, "share_of_its_oxygens_on_Hf": 0.25}}, "Si_O_Si_bridges": 45, "oxygens_on_one_Si": 6, "O_O_bonds": 0}, "structure_from_the_learned_potentials": {"cell_angstrom": [10.5, 10.5, 29.0], "elements": "O O O O O O Si Si Si O O O Si O Si Si Si Si O O O O O Si O O O Si O O Si O O O Si O O O Si O O Si O O O O O Si Si O Si O O O O O Si O O Si O Si O Si Si Si O O Si O O O O Hf Hf O Hf Hf O O Hf O O O Hf O O O O O O O Hf O Hf O O O O O Hf Hf O O O Hf Hf Hf O Hf O Hf O O O Hf O Hf O O O O O Hf O O O O O Hf O O Hf O Hf O O O Hf O O Hf Hf O Na O O O O Na Mo Mo Na O O O O Na O Na Na", "tags": "11001100000011010001100001110101101101101100000100001011100001010101011112222112122221212122212121222122211211112112121221211112221211111111221211111111111111111", "positions_angstrom": [[10.139, 5.484, 12.584], [2.842, 4.684, 10.171], [2.245, 6.961, 6.113], [9.739, 0.756, 5.326], [2.751, 2.314, 11.364], [8.057, 8.153, 11.703], [4.377, 3.445, 6.894], [8.325, 4.834, 6.675], [2.793, 5.748, 7.041], [3.972, 4.904, 6.262], [1.731, 2.239, 8.964], [9.006, 8.667, 5.654], [5.577, 0.757, 12.139], [4.519, 6.121, 13.166], [6.05, 4.673, 8.903], [8.016, 9.682, 11.544], [5.438, 9.182, 6.731], [8.047, 7.608, 6.451], [8.058, 1.578, 7.097], [2.658, 10.376, 15.133], [3.561, 8.596, 13.239], [2.16, 9.079, 7.864], [0.265, 2.458, 6.903], [9.608, 6.411, 8.686], [4.755, 3.789, 8.455], [6.875, 3.845, 9.991], [1.979, 6.425, 13.148], [0.493, 9.546, 11.6], [3.973, 8.956, 6.055], [8.665, 3.478, 11.606], [6.451, 1.424, 6.975], [6.09, 2.305, 11.997], [10.347, 7.484, 14.332], [10.213, 9.863, 7.534], [9.782, 4.644, 11.27], [0.473, 3.721, 10.655], [1.187, 9.284, 5.456], [5.358, 5.905, 9.722], [2.995, 10.098, 13.602], [9.506, 5.06, 7.787], [9.384, 5.811, 10.17], [0.42, 6.835, 13.007], [5.422, 9.258, 8.374], [1.712, 4.614, 7.513], [3.032, 2.526, 6.781], [6.487, 8.022, 6.324], [5.645, 2.652, 6.263], [3.702, 6.016, 9.851], [9.346, 2.083, 6.237], [3.34, 6.514, 8.354], [2.411, 8.58, 6.328], [6.914, 4.845, 7.522], [6.925, 10.441, 12.54], [8.411, 7.38, 8.06], [0.787, 9.672, 9.954], [9.56, 10.35, 11.74], [2.03, 3.258, 10.374], [0.404, 7.352, 8.457], [8.251, 6.157, 5.738], [1.647, 2.975, 7.535], [6.047, 0.08, 6.171], [3.346, 7.106, 12.673], [5.942, 1.275, 8.508], [7.001, 3.642, 11.625], [10.173, 9.781, 5.912], [6.04, 10.409, 9.385], [8.738, 3.546, 5.753], [5.07, 0.125, 10.68], [0.667, 8.96, 8.477], [6.612, 4.858, 12.519], [1.715, 10.214, 12.464], [4.277, 0.598, 13.113], [0.575, 9.703, 17.908], [2.079, 4.297, 22.141], [9.076, 4.29, 22.147], [0.327, 0.155, 21.85], [0.332, 6.88, 23.243], [7.305, 2.747, 19.465], [1.614, 5.038, 16.244], [7.33, 5.406, 21.863], [7.093, 7.921, 19.582], [7.33, 0.156, 21.856], [5.581, 5.736, 23.674], [0.311, 2.877, 21.658], [3.828, 1.627, 23.242], [9.31, 1.393, 19.209], [2.077, 0.487, 23.66], [3.462, 7.12, 11.017], [5.576, 2.925, 23.627], [2.031, 4.044, 20.037], [2.087, 8.18, 23.606], [3.846, 8.129, 21.654], [0.323, 1.628, 23.242], [0.181, 6.365, 18.892], [3.837, 6.882, 23.242], [8.058, 6.307, 19.445], [9.083, 8.177, 23.62], [7.23, 6.919, 14.357], [2.083, 5.74, 23.666], [2.07, 2.927, 23.609], [5.582, 9.542, 22.138], [0.548, 8.268, 19.386], [9.079, 0.482, 23.667], [3.831, 0.156, 21.848], [5.587, 8.178, 23.617], [5.568, 0.179, 18.302], [8.74, 7.813, 15.384], [5.582, 4.291, 22.15], [1.248, 1.878, 16.44], [2.363, 0.382, 17.265], [5.573, 1.531, 19.724], [3.876, 2.796, 19.393], [5.573, 0.482, 23.665], [9.076, 3.891, 20.051], [2.462, 7.097, 18.678], [7.326, 1.628, 23.249], [0.258, 3.859, 18.038], [9.078, 9.541, 22.14], [8.906, 9.638, 16.063], [9.085, 5.735, 23.671], [3.836, 2.878, 21.661], [9.614, 3.641, 15.473], [3.834, 5.404, 21.857], [8.856, 10.286, 17.958], [3.856, 9.487, 17.907], [2.03, 1.548, 19.078], [5.544, 9.454, 20.04], [9.069, 2.925, 23.625], [7.324, 2.875, 21.664], [2.08, 9.546, 22.134], [5.379, 6.989, 19.237], [0.328, 5.403, 21.857], [3.858, 8.216, 19.494], [4.107, 1.479, 17.603], [0.354, 2.583, 19.589], [7.107, 9.167, 17.993], [9.122, 9.082, 19.734], [8.824, 6.537, 16.764], [1.924, 5.213, 18.264], [5.628, 3.955, 20.004], [0.326, 8.127, 21.657], [7.334, 6.882, 23.249], [9.075, 5.197, 18.244], [7.336, 8.126, 21.659], [6.47, 6.802, 11.547], [7.542, 10.226, 9.996], [5.055, 6.387, 15.868], [0.415, 7.966, 11.829], [7.512, 3.938, 17.902], [2.859, 0.424, 10.146], [0.831, 3.482, 15.66], [5.841, 5.745, 14.498], [7.587, 2.738, 16.014], [2.121, 9.26, 20.117], [6.083, 4.112, 15.017], [1.51, 3.326, 14.086], [3.642, 4.22, 18.064], [9.553, 1.692, 10.218], [7.273, 1.201, 17.758], [5.612, 5.235, 17.946], [3.597, 3.051, 13.273]]}, "structure_after_r2SCAN": {"cell_angstrom": [10.5, 10.5, 29.0], "elements": "O O O O O O Si Si Si O O O Si O Si Si Si Si O O O O O Si O O O Si O O Si O O O Si O O O Si O O Si O O O O O Si Si O Si O O O O O Si O O Si O Si O Si Si Si O O Si O O O O Hf Hf O Hf Hf O O Hf O O O Hf O O O O O O O Hf O Hf O O O O O Hf Hf O O O Hf Hf Hf O Hf O Hf O O O Hf O Hf O O O O O Hf O O O O O Hf O O Hf O Hf O O O Hf O O Hf Hf O Na O O O O Na Mo Mo Na O O O O Na O Na Na", "tags": "11001100000011010001100001110101101101101100000100001011100001010101011112222112122221212122212121222122211211112112121221211112221211111111221211111111111111111", "positions_angstrom": [[10.137, 5.404, 12.571], [2.859, 4.663, 10.144], [2.245, 6.961, 6.113], [9.739, 0.756, 5.326], [2.844, 2.294, 11.338], [8.094, 8.055, 11.416], [4.377, 3.445, 6.894], [8.325, 4.834, 6.675], [2.793, 5.748, 7.041], [3.972, 4.904, 6.262], [1.731, 2.239, 8.964], [9.006, 8.667, 5.654], [5.6, 0.644, 12.115], [4.42, 5.935, 12.947], [6.05, 4.673, 8.903], [8.02, 9.59, 11.463], [5.438, 9.182, 6.731], [8.047, 7.608, 6.451], [8.058, 1.578, 7.097], [2.522, 10.182, 14.958], [3.643, 8.496, 13.146], [2.16, 9.079, 7.864], [0.265, 2.458, 6.903], [9.608, 6.411, 8.686], [4.755, 3.789, 8.455], [6.878, 3.776, 9.925], [1.94, 6.416, 13.168], [0.479, 9.446, 11.565], [3.973, 8.956, 6.055], [8.694, 3.41, 11.521], [6.451, 1.424, 6.975], [6.22, 2.14, 11.927], [10.22, 7.475, 14.214], [10.213, 9.863, 7.534], [9.805, 4.588, 11.242], [0.524, 3.686, 10.662], [1.187, 9.284, 5.456], [5.362, 5.897, 9.73], [3.002, 9.968, 13.486], [9.506, 5.06, 7.787], [9.425, 5.763, 10.151], [0.38, 6.783, 12.968], [5.422, 9.258, 8.374], [1.712, 4.614, 7.513], [3.032, 2.526, 6.781], [6.487, 8.022, 6.324], [5.645, 2.652, 6.263], [3.702, 5.999, 9.841], [9.346, 2.083, 6.237], [3.34, 6.514, 8.354], [2.411, 8.58, 6.328], [6.914, 4.845, 7.522], [6.896, 10.234, 12.499], [8.411, 7.38, 8.06], [0.745, 9.675, 9.932], [9.551, 10.243, 11.766], [2.078, 3.235, 10.379], [0.404, 7.352, 8.457], [8.251, 6.157, 5.738], [1.647, 2.975, 7.535], [6.047, 0.08, 6.171], [3.297, 7.029, 12.598], [5.942, 1.275, 8.508], [7.03, 3.524, 11.546], [10.173, 9.781, 5.912], [6.046, 10.406, 9.375], [8.738, 3.546, 5.753], [5.058, 0.062, 10.653], [0.667, 8.96, 8.477], [6.598, 4.738, 12.41], [1.768, 10.1, 12.318], [4.293, 0.503, 13.084], [0.145, 9.25, 17.556], [1.698, 3.85, 21.743], [8.695, 3.844, 21.749], [-0.054, -0.291, 21.451], [-0.048, 6.434, 22.844], [6.931, 2.33, 19.071], [1.235, 4.535, 15.797], [6.949, 4.959, 21.464], [6.702, 7.494, 19.197], [6.949, -0.29, 21.458], [5.201, 5.29, 23.275], [-0.069, 2.43, 21.26], [3.448, 1.181, 22.844], [8.94, 0.989, 18.868], [1.696, 0.041, 23.261], [3.364, 7.12, 10.949], [5.195, 2.478, 23.228], [1.654, 3.631, 19.616], [1.706, 7.734, 23.207], [3.465, 7.683, 21.255], [-0.058, 1.182, 22.843], [-0.165, 5.88, 18.573], [3.456, 6.436, 22.843], [7.671, 5.888, 19.032], [8.702, 7.731, 23.221], [7.005, 6.745, 14.063], [1.702, 5.294, 23.267], [1.69, 2.48, 23.21], [5.202, 9.096, 21.739], [0.151, 7.8, 19.031], [8.698, 0.036, 23.269], [3.451, -0.29, 21.449], [5.206, 7.732, 23.219], [5.191, -0.236, 17.952], [8.493, 7.597, 15.129], [5.201, 3.845, 21.752], [0.754, 1.389, 16.152], [1.97, -0.03, 17.051], [5.204, 1.106, 19.378], [3.52, 2.397, 19.022], [5.193, 0.035, 23.266], [8.71, 3.483, 19.64], [2.089, 6.673, 18.204], [6.945, 1.182, 22.851], [-0.12, 3.431, 17.6], [8.697, 9.095, 21.742], [8.524, 9.44, 15.709], [8.704, 5.288, 23.273], [3.456, 2.431, 21.262], [9.173, 3.181, 15.067], [3.453, 4.958, 21.459], [8.497, 9.898, 17.66], [3.478, 9.074, 17.541], [1.636, 1.113, 18.767], [5.155, 9.018, 19.637], [8.689, 2.479, 23.226], [6.944, 2.429, 21.266], [1.7, 9.1, 21.735], [4.998, 6.557, 18.86], [-0.052, 4.956, 21.458], [3.468, 7.765, 19.095], [3.718, 1.086, 17.301], [-0.027, 2.202, 19.208], [6.754, 8.751, 17.604], [8.738, 8.649, 19.385], [8.564, 6.237, 16.428], [1.56, 4.784, 17.834], [5.251, 3.536, 19.587], [-0.054, 7.681, 21.258], [6.954, 6.436, 22.85], [8.707, 4.79, 17.86], [6.955, 7.68, 21.26], [6.462, 6.775, 11.644], [7.555, 10.26, 9.967], [4.889, 6.141, 15.648], [0.418, 7.862, 11.732], [7.159, 3.526, 17.495], [2.847, 0.386, 10.178], [0.38, 2.974, 15.321], [5.676, 5.481, 14.294], [7.198, 2.258, 15.659], [1.732, 8.809, 19.706], [5.735, 3.798, 14.72], [1.08, 2.714, 13.756], [3.275, 3.797, 17.644], [9.72, 1.637, 10.396], [6.891, 0.807, 17.434], [5.256, 4.798, 17.617], [3.332, 2.789, 13.508]]}, "run_times": ["melt and quench of 2 cells with the learned potential PET-MAD, 64 runs (161 atoms): 1,928 to 7,036 s each on 4 vCPUs (AMD EPYC, Intel Xeon).", "r²SCAN relaxation, 127 runs (161 atoms): 103 to 718 s each on 16 vCPUs (AMD EPYC, Intel Xeon).", "HSE06 single point, 4 runs (161 atoms): 745 to 790 s each on 16 vCPUs (AMD EPYC, Intel Xeon)."]}